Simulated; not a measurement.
{"material": "monolayer MoTe₂ on Ru(10-10)", "family": "contacts to monolayer semiconductors", "design": {"channel": "MoTe2", "contact": "Ru", "face": "(10-10)"}, "system": "monolayer MoTe₂ on Ru(10-10)", "channel": "MoTe₂", "contact": "Ru", "contact_structure": "hcp", "contact_face": "(10-10)", "method": "One unstrained sheet on a slab of the contact, relaxed in r²SCAN+rVV10 by our DFT code, with 0.1 eV of Gaussian smearing, from a structure that the learned potential PET-MAD had chosen and relaxed. The free sheet's HSE06 band edges, with spin–orbit shifts from r²SCAN in VASP, are placed by the electrostatic potential at the sheet's innermost atoms. The values are the cells' weighted mean.", "check_against_measurements": {"summary": "Against published spectra of 18 monolayers on clean conductors (such as those of Bruix et al.), hole barriers were 0.20 eV off (root mean square, and 0.64 at worst), and the change from one channel to another 0.13 eV off, while three monolayer transistors' electron barriers (Xing et al. and Liu et al.) were 0.16 to 0.63 eV under the calculated ones. The change from one contact to another is much less sure: in those spectra it was 0.23 eV off, no better than predicting no change (0.20), and in devices, mostly of thicker flakes that were calculated as one sheet, it was 0.34 eV off against 0.42, a gain that rests on one laboratory's series, with only 5 of 14 large calculated changes measured at half their size or more. One more measured contact gave no result, as its relaxation didn't settle. A later comparison, with one spectrum each of MoSSe, WSSe, PtTe₂, phosphorene, arsenene and PbI₂ (such as that of Sakano et al.), was worse: their hole barriers were 0.38 eV off (0.73 for phosphorene), and a change of channel 0.41 eV, against 0.73 for predicting none. Beyond those, only the dichalcogenides of Mo and W, PtSe₂, InSe and GaSe were compared. The other properties, the metallic compounds and most of the other contacts weren't.", "properties": {"electron barrier": {"bar": "missed, with an error of 0.23 eV in a change of contact in spectra, against 0.20 for predicting no change, though it met the bar in devices and, over all the spectra, for a change of channel", "least_change_taken_as_resolved": "0.45 eV"}, "hole barrier": {"bar": "missed, with an error of 0.23 eV in a change of contact in spectra, against 0.20 for predicting no change, though it met the bar in devices and, over all the spectra, for a change of channel", "least_change_taken_as_resolved": "0.45 eV"}}, "failed": {"a barrier's change between two contacts, against spectra": "an error in a change of 0.23 eV, against a bar of 0.40 and 0.20 for predicting no change, though it beat that against devices"}}, "limits": "This is an ideal, clean and static contact to an undoped sheet, unlike a metal that is evaporated straight onto one. The free sheet's edges are moved rigidly, which leaves out the contact's screening of the gap and the mixing of their states. Barriers read from transistors can be far lower. Only pure Fe, Co and Ni have spin, and no charge density wave is looked for, though a contact's free top layer can relax into one. The sheet can shift one thin slab's work function by up to about 0.3 eV.", "caution": "Some of these results are doubtful; see the notes after them.", "definitions": "The electron barrier is the sheet's conduction edge less the Fermi level, and the hole barrier the Fermi level less its valence edge. The spacing is between the two facing planes of atoms. The work of separation parts the two without letting either relax.", "free_sheet": {"structure": "2H", "lattice_A": [3.539, 3.539], "ionisation_energy_eV": 5.079, "electron_affinity_eV": 3.703}, "values": {"electron_barrier_eV": 0.777, "hole_barrier_eV": 0.598, "work_function_of_slab_underside_eV": 4.831, "vacuum_level_change_on_adding_sheet_eV": -0.457, "rigid_work_of_separation_J_per_m2": 1.819, "spacing_between_outer_planes_A": 2.243}, "cells": [{"contact_thickness": "8 planes", "contact_strains": [0.0331, 0.0173], "area_A2": 108.45, "weight": 0.5, "values": {"electron_barrier_eV": 0.77, "hole_barrier_eV": 0.606, "work_function_of_slab_underside_eV": 4.803, "vacuum_level_change_on_adding_sheet_eV": -0.435, "rigid_work_of_separation_J_per_m2": 1.794, "spacing_between_outer_planes_A": 2.255}, "largest_force_eV_per_A": 0.026, "structure_from_learned_potential": {"cell_A": [[-7.078, 0.0, 0.0], [-1.769, -15.323, 0.0], [0.0, 0.0, 27.49]], "symbols": ["Mo", "Te", "Te", "Mo", "Te", "Te", "Mo", "Te", "Te", "Mo", "Te", "Te", "Mo", "Te", "Te", "Mo", "Te", "Te", "Mo", "Te", "Te", "Mo", "Te", "Te", "Mo", "Te", "Te", "Mo", "Te", "Te", "Ru", "Ru", "Ru", "Ru", "Ru", "Ru", "Ru", "Ru", "Ru", "Ru", "Ru", "Ru", "Ru", "Ru", "Ru", "Ru", "Ru", "Ru", "Ru", "Ru", "Ru", "Ru", "Ru", "Ru", "Ru", "Ru", "Ru", "Ru", "Ru", "Ru", "Ru", "Ru", "Ru", "Ru", "Ru", "Ru", "Ru", "Ru", "Ru", "Ru", "Ru", "Ru", "Ru", "Ru", "Ru", "Ru", "Ru", "Ru", "Ru", "Ru", "Ru", "Ru", "Ru", "Ru", "Ru", "Ru", "Ru", "Ru", "Ru", "Ru", "Ru", "Ru", "Ru", "Ru", "Ru", "Ru", "Ru", "Ru", "Ru", "Ru", "Ru", "Ru"], "positions_A": [[-7.493, -13.657, 18.479], [-7.623, -11.636, 20.261], [-7.63, -11.636, 16.65], [-4.249, -13.641, 18.443], [-4.143, -11.687, 20.292], [-4.134, -11.634, 16.479], [-5.833, -10.626, 18.477], [-5.896, -8.645, 20.336], [-5.905, -8.493, 16.647], [-7.644, -7.59, 18.581], [-7.65, -5.532, 20.377], [-7.684, -5.461, 16.954], [-2.399, -10.721, 18.508], [-2.385, -8.656, 20.305], [-2.385, -8.58, 16.84], [-4.19, -7.509, 18.589], [-4.147, -5.579, 20.49], [-4.15, -5.521, 16.611], [-5.779, -4.504, 18.628], [-5.858, -2.445, 20.415], [-5.885, -2.491, 16.807], [-2.468, -4.528, 18.678], [-2.386, -2.452, 20.419], [-2.377, -2.506, 16.872], [-4.136, -1.386, 18.593], [-4.088, 0.661, 20.353], [-4.131, 0.546, 16.502], [-0.574, -1.539, 18.621], [-0.571, 0.677, 20.208], [-0.537, 0.564, 16.87], [-1.162, -10.19, 14.433], [-3.938, -13.673, 14.573], [-0.591, -5.113, 14.429], [-3.305, -8.512, 14.413], [-6.102, -11.889, 14.455], [-0.032, -0.023, 14.405], [-2.756, -3.412, 14.463], [-5.48, -6.792, 14.515], [-4.925, -1.706, 14.476], [-8.564, -12.781, 13.754], [-2.455, -0.864, 13.745], [-7.945, -7.66, 13.741], [-3.618, -11.075, 13.787], [-6.406, -14.473, 13.781], [-7.378, -2.564, 13.753], [-3.027, -5.96, 13.764], [-5.793, -9.356, 13.776], [-5.212, -4.257, 13.749], [-7.176, -11.067, 12.25], [-2.851, -14.472, 12.25], [-6.586, -5.959, 12.25], [-2.261, -9.364, 12.25], [-5.013, -12.77, 12.25], [-5.996, -0.851, 12.25], [-1.671, -4.256, 12.25], [-4.424, -7.662, 12.25], [-3.834, -2.554, 12.25], [-7.471, -13.621, 11.518], [-1.376, -1.703, 11.518], [-6.881, -8.513, 11.518], [-2.556, -11.918, 11.518], [-3.539, 0.0, 11.518], [-6.291, -3.405, 11.518], [-1.966, -6.81, 11.518], [-4.718, -10.216, 11.518], [-4.129, -5.108, 11.518], [-6.095, -11.918, 9.894], [-7.078, 0.0, 9.894], [-5.505, -6.81, 9.894], [-8.257, -10.216, 9.894], [-3.932, -13.621, 9.894], [-4.915, -1.703, 9.894], [-7.667, -5.108, 9.894], [-3.342, -8.513, 9.894], [-2.752, -3.405, 9.894], [-6.39, -14.472, 9.141], [-7.372, -2.554, 9.141], [-5.8, -9.364, 9.141], [-8.552, -12.77, 9.141], [-2.458, -0.851, 9.141], [-5.21, -4.256, 9.141], [-7.962, -7.662, 9.141], [-3.637, -11.067, 9.141], [-3.047, -5.959, 9.141], [-5.013, -12.77, 7.628], [-5.996, -0.851, 7.628], [-4.424, -7.662, 7.628], [-7.176, -11.067, 7.628], [-2.851, -14.472, 7.628], [-3.834, -2.554, 7.628], [-6.586, -5.959, 7.628], [-2.261, -9.364, 7.628], [-1.671, -4.256, 7.628], [-3.539, 0.0, 7.0], [-6.291, -3.405, 7.0], [-4.718, -10.216, 7.0], [-7.471, -13.621, 7.0], [-1.376, -1.703, 7.0], [-4.129, -5.108, 7.0], [-6.881, -8.513, 7.0], [-2.556, -11.918, 7.0], [-1.966, -6.81, 7.0]]}, "structure_after_dft": {"cell_A": [[-7.078, 0.0, 0.0], [-1.769, -15.323, 0.0], [0.0, 0.0, 27.49]], "symbols": ["Mo", "Te", "Te", "Mo", "Te", "Te", "Mo", "Te", "Te", "Mo", "Te", "Te", "Mo", "Te", "Te", "Mo", "Te", "Te", "Mo", "Te", "Te", "Mo", "Te", "Te", "Mo", "Te", "Te", "Mo", "Te", "Te", "Ru", "Ru", "Ru", "Ru", "Ru", "Ru", "Ru", "Ru", "Ru", "Ru", "Ru", "Ru", "Ru", "Ru", "Ru", "Ru", "Ru", "Ru", "Ru", "Ru", "Ru", "Ru", "Ru", "Ru", "Ru", "Ru", "Ru", "Ru", "Ru", "Ru", "Ru", "Ru", "Ru", "Ru", "Ru", "Ru", "Ru", "Ru", "Ru", "Ru", "Ru", "Ru", "Ru", "Ru", "Ru", "Ru", "Ru", "Ru", "Ru", "Ru", "Ru", "Ru", "Ru", "Ru", "Ru", "Ru", "Ru", "Ru", "Ru", "Ru", "Ru", "Ru", "Ru", "Ru", "Ru", "Ru", "Ru", "Ru", "Ru", "Ru", "Ru", "Ru"], "positions_A": [[-7.488, -13.852, 18.451], [-7.574, -11.766, 20.181], [-7.59, -11.8, 16.624], [-4.183, -13.792, 18.387], [-4.086, -11.798, 20.218], [-4.096, -11.729, 16.476], [-5.769, -10.704, 18.41], [-5.812, -8.771, 20.308], [-5.794, -8.604, 16.582], [-7.538, -7.738, 18.519], [-7.575, -5.696, 20.351], [-7.6, -5.59, 16.922], [-2.352, -10.83, 18.433], [-2.289, -8.785, 20.25], [-2.278, -8.7, 16.757], [-4.094, -7.648, 18.552], [-4.08, -5.727, 20.475], [-4.074, -5.657, 16.645], [-5.716, -4.638, 18.613], [-5.807, -2.576, 20.402], [-5.818, -2.61, 16.817], [-2.393, -4.688, 18.667], [-2.315, -2.594, 20.405], [-2.324, -2.677, 16.888], [-4.068, -1.52, 18.584], [-4.036, 0.535, 20.317], [-4.116, 0.379, 16.492], [-0.518, -1.641, 18.598], [-0.545, 0.55, 20.203], [-0.5, 0.396, 16.826], [-1.171, -10.205, 14.443], [-3.941, -13.674, 14.54], [-0.606, -5.135, 14.414], [-3.299, -8.508, 14.401], [-6.097, -11.894, 14.446], [-0.022, -0.007, 14.371], [-2.704, -3.336, 14.429], [-5.486, -6.776, 14.507], [-4.963, -1.744, 14.484], [-8.571, -12.772, 13.768], [-2.471, -0.849, 13.75], [-7.937, -7.654, 13.747], [-3.626, -11.067, 13.794], [-6.406, -14.472, 13.797], [-7.366, -2.566, 13.747], [-3.037, -5.942, 13.79], [-5.807, -9.358, 13.791], [-5.207, -4.261, 13.749], [-7.176, -11.067, 12.242], [-2.851, -14.472, 12.242], [-6.586, -5.959, 12.242], [-2.261, -9.364, 12.242], [-5.013, -12.77, 12.242], [-5.996, -0.851, 12.242], [-1.671, -4.256, 12.242], [-4.424, -7.662, 12.242], [-3.834, -2.554, 12.242], [-7.471, -13.621, 11.538], [-1.376, -1.703, 11.538], [-6.881, -8.513, 11.538], [-2.556, -11.918, 11.538], [-3.539, 0.0, 11.538], [-6.291, -3.405, 11.538], [-1.966, -6.81, 11.538], [-4.718, -10.216, 11.538], [-4.129, -5.108, 11.538], [-6.095, -11.918, 9.896], [-7.078, 0.0, 9.896], [-5.505, -6.81, 9.896], [-8.257, -10.216, 9.896], [-3.932, -13.621, 9.896], [-4.915, -1.703, 9.896], [-7.667, -5.108, 9.896], [-3.342, -8.513, 9.896], [-2.752, -3.405, 9.896], [-6.39, -14.472, 9.16], [-7.372, -2.554, 9.16], [-5.8, -9.364, 9.16], [-8.552, -12.77, 9.16], [-2.458, -0.851, 9.16], [-5.21, -4.256, 9.16], [-7.962, -7.662, 9.16], [-3.637, -11.067, 9.16], [-3.047, -5.959, 9.16], [-5.013, -12.77, 7.635], [-5.996, -0.851, 7.635], [-4.424, -7.662, 7.635], [-7.176, -11.067, 7.635], [-2.851, -14.472, 7.635], [-3.834, -2.554, 7.635], [-6.586, -5.959, 7.635], [-2.261, -9.364, 7.635], [-1.671, -4.256, 7.635], [-3.539, 0.0, 7.023], [-6.291, -3.405, 7.023], [-4.718, -10.216, 7.023], [-7.471, -13.621, 7.023], [-1.376, -1.703, 7.023], [-4.129, -5.108, 7.023], [-6.881, -8.513, 7.023], [-2.556, -11.918, 7.023], [-1.966, -6.81, 7.023]]}}, {"contact_thickness": "10 planes", "contact_strains": [0.0331, 0.0173], "area_A2": 108.45, "weight": 0.5, "values": {"electron_barrier_eV": 0.785, "hole_barrier_eV": 0.591, "work_function_of_slab_underside_eV": 4.859, "vacuum_level_change_on_adding_sheet_eV": -0.478, "rigid_work_of_separation_J_per_m2": 1.844, "spacing_between_outer_planes_A": 2.231}, "largest_force_eV_per_A": 0.024, "structure_from_learned_potential": {"cell_A": [[-7.078, 0.0, 0.0], [-1.769, -15.323, 0.0], [0.0, 0.0, 29.795]], "symbols": ["Mo", "Te", "Te", "Mo", "Te", "Te", "Mo", "Te", "Te", "Mo", "Te", "Te", "Mo", "Te", "Te", "Mo", "Te", "Te", "Mo", "Te", "Te", "Mo", "Te", "Te", "Mo", "Te", "Te", "Mo", "Te", "Te", "Ru", "Ru", "Ru", "Ru", "Ru", "Ru", "Ru", "Ru", "Ru", "Ru", "Ru", "Ru", "Ru", "Ru", "Ru", "Ru", "Ru", "Ru", "Ru", "Ru", "Ru", "Ru", "Ru", "Ru", "Ru", "Ru", "Ru", "Ru", "Ru", "Ru", "Ru", "Ru", "Ru", "Ru", "Ru", "Ru", "Ru", "Ru", "Ru", "Ru", "Ru", "Ru", "Ru", "Ru", "Ru", "Ru", "Ru", "Ru", "Ru", "Ru", "Ru", "Ru", "Ru", "Ru", "Ru", "Ru", "Ru", "Ru", "Ru", "Ru", "Ru", "Ru", "Ru", "Ru", "Ru", "Ru", "Ru", "Ru", "Ru", "Ru", "Ru", "Ru", "Ru", "Ru", "Ru", "Ru", "Ru", "Ru", "Ru", "Ru", "Ru", "Ru", "Ru", "Ru", "Ru", "Ru", "Ru", "Ru", "Ru", "Ru"], "positions_A": [[-12.865, -12.983, 20.977], [-12.774, -10.918, 22.728], [-12.766, -10.961, 19.168], [-9.077, -12.963, 20.927], [-9.167, -10.909, 22.722], [-9.193, -10.945, 19.125], [-10.968, -10.0, 20.93], [-10.964, -7.787, 22.523], [-10.93, -7.897, 19.178], [-12.867, -6.775, 20.757], [-12.764, -4.822, 22.608], [-12.757, -4.776, 18.788], [-7.439, -9.848, 20.903], [-7.401, -7.801, 22.663], [-7.445, -7.912, 18.822], [-9.043, -6.796, 20.795], [-9.164, -4.767, 22.571], [-9.17, -4.77, 18.977], [-11.024, -3.856, 20.82], [-11.011, -1.787, 22.611], [-11.01, -1.719, 19.145], [-7.367, -3.758, 20.787], [-7.435, -1.772, 22.641], [-7.449, -1.633, 18.958], [-9.191, -0.73, 20.888], [-9.19, 1.337, 22.673], [-9.224, 1.404, 19.266], [-5.733, -0.637, 20.888], [-5.686, 1.286, 22.795], [-5.69, 1.352, 18.88], [-1.193, -10.218, 16.772], [-3.929, -13.623, 16.734], [-0.601, -5.078, 16.762], [-3.373, -8.536, 16.715], [-6.107, -11.931, 16.781], [0.027, 0.022, 16.819], [-2.731, -3.379, 16.737], [-5.509, -6.856, 16.885], [-4.879, -1.703, 16.721], [-8.557, -12.768, 16.055], [-2.439, -0.849, 16.048], [-7.978, -7.662, 16.093], [-3.645, -11.076, 16.059], [-6.367, -14.474, 16.07], [-7.366, -2.546, 16.081], [-3.058, -5.97, 16.058], [-5.799, -9.376, 16.054], [-5.19, -4.264, 16.097], [-7.176, -11.067, 14.558], [-2.851, -14.472, 14.558], [-6.586, -5.959, 14.558], [-2.261, -9.364, 14.558], [-5.013, -12.77, 14.558], [-5.996, -0.851, 14.558], [-1.671, -4.256, 14.558], [-4.424, -7.662, 14.558], [-3.834, -2.554, 14.558], [-7.471, -13.621, 13.811], [-1.376, -1.703, 13.811], [-6.881, -8.513, 13.811], [-2.556, -11.918, 13.811], [-3.539, 0.0, 13.811], [-6.291, -3.405, 13.811], [-1.966, -6.81, 13.811], [-4.718, -10.216, 13.811], [-4.129, -5.108, 13.811], [-6.095, -11.918, 12.223], [-7.078, 0.0, 12.223], [-5.505, -6.81, 12.223], [-8.257, -10.216, 12.223], [-3.932, -13.621, 12.223], [-4.915, -1.703, 12.223], [-7.667, -5.108, 12.223], [-3.342, -8.513, 12.223], [-2.752, -3.405, 12.223], [-6.39, -14.472, 11.49], [-7.372, -2.554, 11.49], [-5.8, -9.364, 11.49], [-8.552, -12.77, 11.49], [-2.458, -0.851, 11.49], [-5.21, -4.256, 11.49], [-7.962, -7.662, 11.49], [-3.637, -11.067, 11.49], [-3.047, -5.959, 11.49], [-5.013, -12.77, 9.9], [-5.996, -0.851, 9.9], [-4.424, -7.662, 9.9], [-7.176, -11.067, 9.9], [-2.851, -14.472, 9.9], [-3.834, -2.554, 9.9], [-6.586, -5.959, 9.9], [-2.261, -9.364, 9.9], [-1.671, -4.256, 9.9], [-3.539, 0.0, 9.143], [-6.291, -3.405, 9.143], [-4.718, -10.216, 9.143], [-7.471, -13.621, 9.143], [-1.376, -1.703, 9.143], [-4.129, -5.108, 9.143], [-6.881, -8.513, 9.143], [-2.556, -11.918, 9.143], [-1.966, -6.81, 9.143], [-3.932, -13.621, 7.626], [-4.915, -1.703, 7.626], [-3.342, -8.513, 7.626], [-6.095, -11.918, 7.626], [-7.078, 0.0, 7.626], [-2.752, -3.405, 7.626], [-5.505, -6.81, 7.626], [-8.257, -10.216, 7.626], [-7.667, -5.108, 7.626], [-2.458, -0.851, 7.0], [-5.21, -4.256, 7.0], [-3.637, -11.067, 7.0], [-6.39, -14.472, 7.0], [-7.372, -2.554, 7.0], [-3.047, -5.959, 7.0], [-5.8, -9.364, 7.0], [-8.552, -12.77, 7.0], [-7.962, -7.662, 7.0]]}, "structure_after_dft": {"cell_A": [[-7.078, 0.0, 0.0], [-1.769, -15.323, 0.0], [0.0, 0.0, 29.795]], "symbols": ["Mo", "Te", "Te", "Mo", "Te", "Te", "Mo", "Te", "Te", "Mo", "Te", "Te", "Mo", "Te", "Te", "Mo", "Te", "Te", "Mo", "Te", "Te", "Mo", "Te", "Te", "Mo", "Te", "Te", "Mo", "Te", "Te", "Ru", "Ru", "Ru", "Ru", "Ru", "Ru", "Ru", "Ru", "Ru", "Ru", "Ru", "Ru", "Ru", "Ru", "Ru", "Ru", "Ru", "Ru", "Ru", "Ru", "Ru", "Ru", "Ru", "Ru", "Ru", "Ru", "Ru", "Ru", "Ru", "Ru", "Ru", "Ru", "Ru", "Ru", "Ru", "Ru", "Ru", "Ru", "Ru", "Ru", "Ru", "Ru", "Ru", "Ru", "Ru", "Ru", "Ru", "Ru", "Ru", "Ru", "Ru", "Ru", "Ru", "Ru", "Ru", "Ru", "Ru", "Ru", "Ru", "Ru", "Ru", "Ru", "Ru", "Ru", "Ru", "Ru", "Ru", "Ru", "Ru", "Ru", "Ru", "Ru", "Ru", "Ru", "Ru", "Ru", "Ru", "Ru", "Ru", "Ru", "Ru", "Ru", "Ru", "Ru", "Ru", "Ru", "Ru", "Ru", "Ru", "Ru"], "positions_A": [[-12.749, -13.29, 20.95], [-12.677, -11.194, 22.69], [-12.686, -11.264, 19.186], [-8.998, -13.232, 20.9], [-9.089, -11.179, 22.696], [-9.11, -11.21, 19.092], [-10.872, -10.239, 20.892], [-10.914, -8.047, 22.5], [-10.882, -8.192, 19.136], [-12.791, -7.058, 20.69], [-12.68, -5.062, 22.512], [-12.693, -4.988, 18.776], [-7.362, -10.118, 20.876], [-7.326, -8.069, 22.615], [-7.411, -8.216, 18.759], [-9.006, -7.133, 20.746], [-9.09, -5.038, 22.468], [-9.124, -5.079, 18.925], [-10.946, -4.095, 20.723], [-10.862, -2.049, 22.533], [-10.828, -1.969, 19.029], [-7.284, -3.968, 20.696], [-7.308, -2.038, 22.595], [-7.286, -1.869, 18.856], [-9.027, -1.004, 20.804], [-9.082, 1.032, 22.639], [-9.105, 1.139, 19.201], [-5.591, -0.924, 20.829], [-5.588, 0.995, 22.755], [-5.581, 1.072, 18.937], [-1.191, -10.216, 16.81], [-3.94, -13.644, 16.718], [-0.577, -5.08, 16.756], [-3.359, -8.52, 16.677], [-6.051, -11.869, 16.734], [0.018, 0.034, 16.816], [-2.755, -3.396, 16.763], [-5.531, -6.879, 16.843], [-4.89, -1.719, 16.718], [-8.548, -12.77, 16.052], [-2.44, -0.847, 16.048], [-7.987, -7.656, 16.082], [-3.624, -11.082, 16.053], [-6.374, -14.45, 16.099], [-7.392, -2.551, 16.092], [-3.062, -5.963, 16.069], [-5.807, -9.369, 16.046], [-5.197, -4.261, 16.094], [-7.176, -11.067, 14.549], [-2.851, -14.472, 14.549], [-6.586, -5.959, 14.549], [-2.261, -9.364, 14.549], [-5.013, -12.77, 14.549], [-5.996, -0.851, 14.549], [-1.671, -4.256, 14.549], [-4.424, -7.662, 14.549], [-3.834, -2.554, 14.549], [-7.471, -13.621, 13.821], [-1.376, -1.703, 13.821], [-6.881, -8.513, 13.821], [-2.556, -11.918, 13.821], [-3.539, 0.0, 13.821], [-6.291, -3.405, 13.821], [-1.966, -6.81, 13.821], [-4.718, -10.216, 13.821], [-4.129, -5.108, 13.821], [-6.095, -11.918, 12.237], [-7.078, 0.0, 12.237], [-5.505, -6.81, 12.237], [-8.257, -10.216, 12.237], [-3.932, -13.621, 12.237], [-4.915, -1.703, 12.237], [-7.667, -5.108, 12.237], [-3.342, -8.513, 12.237], [-2.752, -3.405, 12.237], [-6.39, -14.472, 11.503], [-7.372, -2.554, 11.503], [-5.8, -9.364, 11.503], [-8.552, -12.77, 11.503], [-2.458, -0.851, 11.503], [-5.21, -4.256, 11.503], [-7.962, -7.662, 11.503], [-3.637, -11.067, 11.503], [-3.047, -5.959, 11.503], [-5.013, -12.77, 9.917], [-5.996, -0.851, 9.917], [-4.424, -7.662, 9.917], [-7.176, -11.067, 9.917], [-2.851, -14.472, 9.917], [-3.834, -2.554, 9.917], [-6.586, -5.959, 9.917], [-2.261, -9.364, 9.917], [-1.671, -4.256, 9.917], [-3.539, 0.0, 9.181], [-6.291, -3.405, 9.181], [-4.718, -10.216, 9.181], [-7.471, -13.621, 9.181], [-1.376, -1.703, 9.181], [-4.129, -5.108, 9.181], [-6.881, -8.513, 9.181], [-2.556, -11.918, 9.181], [-1.966, -6.81, 9.181], [-3.932, -13.621, 7.645], [-4.915, -1.703, 7.645], [-3.342, -8.513, 7.645], [-6.095, -11.918, 7.645], [-7.078, 0.0, 7.645], [-2.752, -3.405, 7.645], [-5.505, -6.81, 7.645], [-8.257, -10.216, 7.645], [-7.667, -5.108, 7.645], [-2.458, -0.851, 7.032], [-5.21, -4.256, 7.032], [-3.637, -11.067, 7.032], [-6.39, -14.472, 7.032], [-7.372, -2.554, 7.032], [-3.047, -5.959, 7.032], [-5.8, -9.364, 7.032], [-8.552, -12.77, 7.032], [-7.962, -7.662, 7.032]]}}], "notes_on_the_results": {"notes": ["the sheet is chemically bound, by over 1 J/m², so mixed states may lie in its gap, and the barriers only say where the free sheet's edges would lie"]}, "run_times": ["starting structure from the learned potential PET-MAD, 2 runs (102 to 120 atoms): 81 to 106 s each on 16 vCPUs (AMD EPYC).", "r²SCAN+rVV10 relaxation in our DFT code, 2 runs (102 to 120 atoms): 803 to 1,334 s each on 60 vCPUs (AMD EPYC).", "r²SCAN+rVV10 single point in our DFT code, 2 runs (102 to 120 atoms): 365 to 597 s each on 60 vCPUs (Intel Xeon).", "r²SCAN+rVV10 single points on the whole and its two parts in our DFT code, 2 runs (102 to 120 atoms): 307 to 314 s each on 60 vCPUs (AMD EPYC)."]}